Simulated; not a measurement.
{"formula": "SrNiP2", "space_group": "Cmcm", "property": "plasma frequency and Fermi velocity", "method": {"name": "r²SCAN", "program": "The DFT code and BoltzTraP2 26.3.1", "known_error": "In our tests on 28 metals, its plasma frequencies missed the measured ones by 13% in the median and were mostly too high, most of all in the magnets Fe and FeSn, at 1.7 and 2.6 times the measured."}, "notes": ["BoltzTraP2 interpolated the bands from 1710 irreducible k-points. The sums over the Fermi surface are at 300 K, without spin–orbit coupling. The plasma frequency is Drude's, unscreened. All electrons are taken to have one mean free path λ, which isn't calculated. Correlations that make electrons heavier are left out."], "values": {"plasma_frequency_eV": 3.86, "rms_fermi_velocity_1e5_m_per_s": 5.37, "resistivity_times_mean_free_path_1e-16_ohm_m2": 19.8, "lowest_plasma_frequency_eV": 2.28, "highest_plasma_frequency_eV": 4.98, "resistivity_times_mean_free_path_along_best_axis_1e-16_ohm_m2": 13.9, "resistivity_times_mean_free_path_along_worst_axis_1e-16_ohm_m2": 44.3}, "structure": {"cell": {"a": 4.302, "b": 15.73, "c": 4.144}, "sites": [["Sr", "4c", 0, 0.1047, 0.25], ["Ni", "4c", 0, 0.3127, 0.25], ["P", "4c", 0, 0.4605, 0.25], ["P", "4c", 0, 0.7503, 0.25]], "relaxed_in": "r²SCAN", "starting_structure": "a calculated one from the Alexandria database"}, "ground_state": {"method": "r²SCAN", "program": "dft", "energy_above_hull_meV_per_atom": 55, "magnetic_order": "none"}, "notes_on_the_results": {"notes": ["The plasma frequency is 4.98 eV along c, 3.82 along a and 2.28 along b, with a root mean square of 3.86. On their own k-mesh, these sums have 0.35 states per eV and atom at the Fermi level.", "The resistivity times λ is 13.9 × 10⁻¹⁶ Ω m² along c, 17.6 along a and 44.3 along b, with a harmonic mean of 19.8."]}, "run_times": {"this_property": ["r²SCAN single point with band energies (8 atoms, 320 k-points, bands at 102 k-points): 18 s on 4 vCPUs (AMD EPYC).", "r²SCAN single point with band energies, 6 runs (8 atoms, 320 k-points): from 8 s (bands at 264 k-points) to 20 s (bands at 1,710 k-points) on 16 vCPUs (AMD EPYC), summing to 69 s.", "BoltzTraP2, band interpolation and Boltzmann transport, 4 runs (8 atoms, 5 bands): from 5 s (102 irreducible k-points) to 17 s (1,710 irreducible k-points) on 4 vCPUs (AMD EPYC), summing to 36 s.", "Together these used 22 vCPU-minutes."]}}